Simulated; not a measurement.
{"formula": "RbScW2O8", "space_group": "P-3m1", "property": "effective masses", "method": {"name": "r²SCAN without spin–orbit coupling or phonons, as the bare bands' conductivity masses, averaged over each edge's carriers at 300 K", "program": "The DFT code and BoltzTraP2 26.3.1", "known_error": "We have no test on bands as narrow as its holes', whose masses depend strongly on the functional, and whose real carriers often hop as small polarons, while in our tests the electrons' masses of 12 semiconductors were 8% off HSE06's."}, "notes": ["A carrier's mass is the harmonic mean over directions.", "The distance to the next band is the least at one k-point, among the states within 0.1 eV of the edge.", "Spin–orbit coupling on its heavy atoms can change the masses markedly.", "The remaining notes are on the crystal's structure and ground state.", "In a wide-gap oxide of Ti, V, Nb, Ta, Mo or W, the gap in r²SCAN is typically 0 to 15% below the measured edge of absorption, by our tests."], "values": {"electron_mass_mₑ": 1.3, "electron_masses_by_direction_mₑ": {"in the ab plane": 0.97, "along c": 5.1}, "electron_density_of_states_mass_mₑ": 2.4, "effective_density_of_conduction_states_at_300_K_per_cm3": 9.3e+19, "conduction_bottom_at": "Γ", "distance_to_the_next_conduction_band_eV": 0.0, "hole_mass_mₑ": 3.2, "hole_masses_by_direction_mₑ": {"in the ab plane": 3.1, "along c": 3.3}, "hole_density_of_states_mass_mₑ": 8.6, "effective_density_of_valence_states_at_300_K_per_cm3": 6.4e+20, "valence_top_at": "M", "distance_to_the_next_valence_band_eV": 0.0}, "structure": {"cell": {"a": 5.833, "c": 7.541}, "sites": [["Rb", "1a", 0, 0, 0], ["Sc", "1b", 0, 0, 0.5], ["W", "2d", "1/3", "2/3", 0.2591], ["O", "2d", "1/3", "2/3", 0.0286], ["O", "6i", 0.1654, 0.8346, 0.3341]], "relaxed_in": "r²SCAN", "starting_structure": "a calculated one from the Materials Project"}, "ground_state": {"method": "r²SCAN", "program": "dft", "energy_above_hull_meV_per_atom": 6, "magnetic_order": "none"}, "notes_on_the_results": {"notes": ["Two bands meet at the conduction bottom, to within 5 meV.", "The remaining notes are on the crystal's structure and ground state.", "The crystal lies 6 meV per atom above another structure of this formula, one from the Materials Project in space group C2/c."]}, "run_times": {"this_property": ["r²SCAN single point with band energies, 2 runs (12 atoms, 48 k-points): 8 s (bands at 1 k-point) and 15 s (bands at 38 k-points) on 4 vCPUs (Intel Xeon).", "r²SCAN single point with band energies, 4 runs (12 atoms, 48 k-points): from 6 s (bands at 233 k-points) to 17 s (bands at 320 k-points) on 16 vCPUs, summing to 41 s.", "BoltzTraP2, band interpolation and Boltzmann transport (12 atoms, 8 bands, 483 irreducible k-points): 7 s on 4 vCPUs (Intel Xeon).", "Together these used 13 vCPU-minutes."]}}